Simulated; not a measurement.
{"formula": "LiVO2F2", "space_group": "P2_1/m", "property": "spin–orbit splittings at the band edges", "method": {"name": "r²SCAN with spin–orbit coupling", "program": "dft", "known_error": "In our tests on 11 semiconductors with no atom heavier than tellurium, r²SCAN's split-off energies were typically 5% under the measured ones (in Carrier and Wei, arXiv:cond-mat/0403409), while its gaps are usually too narrow, and its spin splittings have had only one test against measurement (Sakano et al., arXiv:1205.3005)."}, "notes": ["The bands, and so the gap, were made self-consistent with spin–orbit coupling, with no atom moved.", "The crystal has an inversion, which with time reversal keeps every level twofold, so no band's spins are split.", "Coordinates of k are in the reciprocal axes of the conventional cell.", "The remaining notes are on the crystal's structure and ground state.", "In our tests on thirteen oxides of pentavalent V, the gap in r²SCAN was from 13% narrower than the measured one to 30% wider, and more often wider."], "caution": "The crystal's structure or ground state is in some doubt; see the notes after the results.", "values": {"r²SCAN_gap_without_the_coupling_eV": 2.3, "r²SCAN_gap_with_the_coupling_eV": 2.3, "valence_top_at": "near k = (0, 0.33, 0.5)", "conduction_bottom_at": "zone-boundary point k = (0.5, 0, 0)", "valence_spin_splitting_meV": 0, "valence_spin_splitting_coefficient_α_eV_Å": 0, "conduction_spin_splitting_meV": 0, "conduction_spin_splitting_coefficient_α_eV_Å": 0}, "structure": {"cell": {"a": 6.152, "b": 3.461, "c": 6.604, "beta": 111.29}, "sites": [["Li", "2e", 0.1636, 0.25, 0.1982], ["V", "2e", 0.3473, 0.25, 0.7648], ["O", "2e", 0.1937, 0.25, 0.5143], ["O", "2e", 0.5998, 0.25, 0.1525], ["F", "2e", 0.1077, 0.25, 0.8839], ["F", "2e", 0.6441, 0.25, 0.7457]], "relaxed_in": "r²SCAN", "starting_structure": "a calculated one from the Materials Project"}, "ground_state": {"method": "r²SCAN", "program": "dft", "energy_above_hull_meV_per_atom": 21, "magnetic_order": "none"}, "notes_on_the_results": {"notes": ["Without the coupling, neither edge is a threefold level that lies clear of the other bands, so no split-off energy is given.", "The remaining notes are on the crystal's structure and ground state.", "The crystal lies 21 meV per atom above another structure of this formula, one from our own calculations in space group Pc."]}, "run_times": {"this_property": ["r²SCAN+SOC single point with band energies (12 atoms, 80 k-points, with a search for the band edges over many further k-points): 13 s on 16 vCPUs (Intel Xeon)."]}}